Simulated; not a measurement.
{"formula": "NiAl2O4", "space_group": "Imma", "property": "shifts of the vibrations at Γ with pressure", "method": {"name": "harmonic modes at Γ, from force constants by displacements in r²SCAN+U, in cells with 2% less and more volume, with the shape and atoms relaxed, in the same magnetic order", "program": "The DFT code, with our own scripts for the modes and their slopes", "known_error": "We haven't tested a magnet's slopes against measurement, but in 14 insulators without moments, half of 62 measured slopes, all under 10 cm⁻¹ per GPa, were met within 0.4."}, "notes": ["A Grüneisen parameter is −d ln ν/d ln V, and a slope is that times the frequency over the bulk modulus, both at zero pressure and 0 K.", "Polar modes are taken at their transverse frequencies.", "In our tests, two codes' Grüneisen parameters differed by up to 0.15 for lines above 170 cm⁻¹, and mostly by up to 0.4 for those from 90 to 150, and none under 90 was compared.", "Wavevectors q are in the reciprocal axes of the conventional cell.", "The remaining notes are on the crystal's structure and ground state.", "In our tests on oxides of divalent Mn or Ni, the gap in r²SCAN with a U was mostly too narrow, by up to 1.8 eV.", "r²SCAN+U can choose the wrong magnetic order, or give one to a crystal that really has none."], "caution": "Some of these results are doubtful; see the notes after them.", "structure": {"cell": {"a": 5.693, "b": 5.859, "c": 7.938}, "sites": [["Ni", "4e", 0, 0.25, 0.634], ["Al", "4a", 0, 0, 0], ["Al", "4c", 0.25, 0.25, 0.25], ["O", "8h", 0, 0.0357, 0.2382], ["O", "8i", 0.2213, 0.25, 0.0096]], "relaxed_in": "r²SCAN+U (U = 2.4 eV on Ni)", "starting_structure": "a calculated one from the Materials Project"}, "values": {"highest_mode_slope_cm-1_per_GPa": 4.5, "highest_mode_gruneisen_parameter": 1.19, "least_gruneisen_parameter_of_modes_from_50_cm-1": -0.02, "modes": [{"frequency_cm-1": 193, "symmetry": "Ag", "allowed_in": "Raman", "gruneisen_parameter": 0.53, "slope_cm-1_per_GPa": 0.5, "kinetic_energy_and_motion": "Ni 93%"}, {"frequency_cm-1": 209, "symmetry": "B3g", "allowed_in": "Raman", "gruneisen_parameter": 1.33, "slope_cm-1_per_GPa": 1.4, "kinetic_energy_and_motion": "Ni 91%"}, {"frequency_cm-1": 210, "symmetry": "B2g", "allowed_in": "Raman", "gruneisen_parameter": 0.82, "slope_cm-1_per_GPa": 0.8, "kinetic_energy_and_motion": "Ni 91%"}, {"frequency_cm-1": 225, "symmetry": "B1u", "allowed_in": "infrared", "gruneisen_parameter": 0.48, "slope_cm-1_per_GPa": 0.5, "kinetic_energy_and_motion": "Ni 57%, Al 22%, O 21%"}, {"frequency_cm-1": 230, "symmetry": "B2u", "allowed_in": "infrared", "gruneisen_parameter": 2.35, "slope_cm-1_per_GPa": 2.6, "kinetic_energy_and_motion": "Ni 50%, O 30%, Al 21%"}, {"frequency_cm-1": 232, "symmetry": "B3u", "allowed_in": "infrared", "gruneisen_parameter": 0.5, "slope_cm-1_per_GPa": 0.6, "kinetic_energy_and_motion": "Ni 54%, Al 24%, O 22%"}, {"frequency_cm-1": 249, "symmetry": "B3u", "allowed_in": "infrared", "gruneisen_parameter": 0.17, "slope_cm-1_per_GPa": 0.2, "kinetic_energy_and_motion": "Al 80%, O 19%"}, {"frequency_cm-1": 250, "symmetry": "Au", "allowed_in": "neither Raman nor infrared", "gruneisen_parameter": -0.02, "slope_cm-1_per_GPa": 0.0, "kinetic_energy_and_motion": "Al 80%, O 20%"}, {"frequency_cm-1": 268, "symmetry": "B2u", "allowed_in": "infrared", "gruneisen_parameter": 0.39, "slope_cm-1_per_GPa": 0.5, "kinetic_energy_and_motion": "Al 78%, O 22%"}, {"frequency_cm-1": 349, "symmetry": "B3g", "allowed_in": "Raman", "gruneisen_parameter": 1.56, "slope_cm-1_per_GPa": 2.6, "kinetic_energy_and_motion": "O 100%"}, {"frequency_cm-1": 355, "symmetry": "B2g", "allowed_in": "Raman", "gruneisen_parameter": 1.52, "slope_cm-1_per_GPa": 2.6, "kinetic_energy_and_motion": "O 100%"}, {"frequency_cm-1": 358, "symmetry": "B1g", "allowed_in": "Raman", "gruneisen_parameter": 1.6, "slope_cm-1_per_GPa": 2.8, "kinetic_energy_and_motion": "O 100%"}, {"frequency_cm-1": 389, "symmetry": "B1u", "allowed_in": "infrared", "gruneisen_parameter": 1.29, "slope_cm-1_per_GPa": 2.4, "kinetic_energy_and_motion": "Al 98%"}, {"frequency_cm-1": 390, "symmetry": "Au", "allowed_in": "neither Raman nor infrared", "gruneisen_parameter": 1.48, "slope_cm-1_per_GPa": 2.8, "kinetic_energy_and_motion": "Al 90%"}, {"frequency_cm-1": 401, "symmetry": "B1g", "allowed_in": "Raman", "gruneisen_parameter": 1.28, "slope_cm-1_per_GPa": 2.5, "kinetic_energy_and_motion": "O 100%"}, {"frequency_cm-1": 423, "symmetry": "Ag", "allowed_in": "Raman", "gruneisen_parameter": 1.32, "slope_cm-1_per_GPa": 2.7, "kinetic_energy_and_motion": "O 100%"}, {"frequency_cm-1": 442, "symmetry": "B2u", "allowed_in": "infrared", "gruneisen_parameter": 2.56, "slope_cm-1_per_GPa": 5.5, "kinetic_energy_and_motion": "O 57%, Al 43%; stretches Al–O"}, {"frequency_cm-1": 458, "symmetry": "Au", "allowed_in": "neither Raman nor infrared", "gruneisen_parameter": 1.65, "slope_cm-1_per_GPa": 3.7, "kinetic_energy_and_motion": "O 71%, Al 29%; stretches Al–O"}, {"frequency_cm-1": 459, "symmetry": "B3u", "allowed_in": "infrared", "gruneisen_parameter": 1.82, "slope_cm-1_per_GPa": 4.0, "kinetic_energy_and_motion": "O 76%, Al 23%; stretches Al–O"}, {"frequency_cm-1": 481, "symmetry": "B1u", "allowed_in": "infrared", "gruneisen_parameter": 1.77, "slope_cm-1_per_GPa": 4.1, "kinetic_energy_and_motion": "Al 66%, O 31%; stretches Al–O"}, {"frequency_cm-1": 491, "symmetry": "B2u", "allowed_in": "infrared", "gruneisen_parameter": 2.67, "slope_cm-1_per_GPa": 6.3, "kinetic_energy_and_motion": "O 71%, Al 22%; stretches Al–O"}, {"frequency_cm-1": 502, "symmetry": "B3u", "allowed_in": "infrared", "gruneisen_parameter": 1.85, "slope_cm-1_per_GPa": 4.5, "kinetic_energy_and_motion": "Al 58%, O 38%; stretches Al–O"}, {"frequency_cm-1": 507, "symmetry": "B2u", "allowed_in": "infrared", "gruneisen_parameter": 2.28, "slope_cm-1_per_GPa": 5.6, "kinetic_energy_and_motion": "O 54%, Al 35%"}, {"frequency_cm-1": 508, "symmetry": "Ag", "allowed_in": "Raman", "gruneisen_parameter": 1.55, "slope_cm-1_per_GPa": 3.8, "kinetic_energy_and_motion": "O 94%"}, {"frequency_cm-1": 512, "symmetry": "B3g", "allowed_in": "Raman", "gruneisen_parameter": 2.19, "slope_cm-1_per_GPa": 5.4, "kinetic_energy_and_motion": "O 92%; stretches Ni–O and Al–O"}, {"frequency_cm-1": 525, "symmetry": "B2g", "allowed_in": "Raman", "gruneisen_parameter": 1.57, "slope_cm-1_per_GPa": 4.0, "kinetic_energy_and_motion": "O 92%; stretches Ni–O and Al–O"}, {"frequency_cm-1": 544, "symmetry": "B3u", "allowed_in": "infrared", "gruneisen_parameter": 0.96, "slope_cm-1_per_GPa": 2.5, "kinetic_energy_and_motion": "Al 51%, O 43%"}, {"frequency_cm-1": 553, "symmetry": "B1u", "allowed_in": "infrared", "gruneisen_parameter": 1.03, "slope_cm-1_per_GPa": 2.8, "kinetic_energy_and_motion": "O 50%, Al 45%"}, {"frequency_cm-1": 588, "symmetry": "Au", "allowed_in": "neither Raman nor infrared", "gruneisen_parameter": 1.09, "slope_cm-1_per_GPa": 3.1, "kinetic_energy_and_motion": "O 99%; stretches Al–O"}, {"frequency_cm-1": 589, "symmetry": "B3g", "allowed_in": "Raman", "gruneisen_parameter": 2.06, "slope_cm-1_per_GPa": 5.9, "kinetic_energy_and_motion": "O 99%"}, {"frequency_cm-1": 603, "symmetry": "B1u", "allowed_in": "infrared", "gruneisen_parameter": 1.09, "slope_cm-1_per_GPa": 3.2, "kinetic_energy_and_motion": "O 89%; stretches Al–O"}, {"frequency_cm-1": 634, "symmetry": "B2u", "allowed_in": "infrared", "gruneisen_parameter": 1.65, "slope_cm-1_per_GPa": 5.1, "kinetic_energy_and_motion": "Al 70%, O 30%; stretches Al–O"}, {"frequency_cm-1": 643, "symmetry": "B3u", "allowed_in": "infrared", "gruneisen_parameter": 1.46, "slope_cm-1_per_GPa": 4.5, "kinetic_energy_and_motion": "O 65%, Al 33%; stretches Al–O"}, {"frequency_cm-1": 645, "symmetry": "B1u", "allowed_in": "infrared", "gruneisen_parameter": 1.44, "slope_cm-1_per_GPa": 4.5, "kinetic_energy_and_motion": "O 58%, Al 41%; stretches Al–O"}, {"frequency_cm-1": 658, "symmetry": "B2g", "allowed_in": "Raman", "gruneisen_parameter": 1.15, "slope_cm-1_per_GPa": 3.7, "kinetic_energy_and_motion": "O 98%"}, {"frequency_cm-1": 665, "symmetry": "Ag", "allowed_in": "Raman", "gruneisen_parameter": 1.25, "slope_cm-1_per_GPa": 4.0, "kinetic_energy_and_motion": "O 99%"}, {"frequency_cm-1": 673, "symmetry": "B1u", "allowed_in": "infrared", "gruneisen_parameter": 1.19, "slope_cm-1_per_GPa": 3.9, "kinetic_energy_and_motion": "Al 87%; stretches Al–O"}, {"frequency_cm-1": 768, "symmetry": "B1u", "allowed_in": "infrared", "gruneisen_parameter": 1.2, "slope_cm-1_per_GPa": 4.5, "kinetic_energy_and_motion": "O 100%; stretches Ni–O and Al–O"}, {"frequency_cm-1": 781, "symmetry": "Ag", "allowed_in": "Raman", "gruneisen_parameter": 1.19, "slope_cm-1_per_GPa": 4.5, "kinetic_energy_and_motion": "O 100%; stretches Ni–O and Al–O"}], "bulk_modulus_GPa": 207, "percent_change_of_axes_for_1_percent_of_volume": {"a": 0.32, "b": 0.23, "c": 0.45}}, "ground_state": {"method": "r²SCAN+U", "program": "dft", "energy_above_hull_meV_per_atom": 61, "magnetic_order": "antiferromagnetic"}, "notes_on_the_results": {"notes": ["Its harmonic spectrum, by frozen waves, has a mode of 125i cm⁻¹ at the zone-boundary point q = (0, 0, 1), so the crystal may distort at 0 K, and all of this is for the undistorted structure.", "The remaining notes are on the crystal's structure and ground state.", "The crystal's relaxation began in space group Fd-3m with 14 atoms in the primitive cell, and didn't keep that symmetry.", "The crystal lies 61 meV per atom above another structure of this formula, one from OQMD in space group P4_122."]}, "run_times": {"this_property": ["r²SCAN+U relaxation in a fixed cell, 6 runs (28 atoms, 150 k-points, spin-polarised): from 20 s (2 steps) to 36 s (4 steps) on 16 vCPUs (AMD EPYC), summing to 2.8 min.", "r²SCAN+U finite-difference Γ-point phonons with their ground state, 3 runs (28 atoms, 72 k-points, spin-polarised): 35 to 45 min each on 16 vCPUs (AMD EPYC), summing to 1.9 h.", "Together these used 31 vCPU-hours."]}}